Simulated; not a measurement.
{"title": "On fluorinated monoclinic HfO₂(-111), with 18.3 F per nm², one Hf atom takes 1 NH₂ in exchange for the surface's halide", "sort": "ligand exchange", "process": "A model of a step in thermal atomic layer etching. Materials and reagents are varied systematically, so this pair needn't be a known or workable etch.", "surface": "fluorinated monoclinic HfO₂(-111), with 18.3 F per nm². The reacting atom is one of the top Hf atoms, chosen for its bonds to F. As prepared it has 5 F and 3 O as neighbours, of which 1 F is terminal. But the starting surface here is a rebuilt form that a search found, 1.19 eV below the prepared one in r²SCAN+rVV10, in which the Hf atom has already come out onto the surface, 6.3 Å from its site, and has 6 F as neighbours. An O and an F have also traded sites 8 Å from that atom, which gives 0.2 eV of that gain.", "notation": "Each energy is that of its equation's right side less the left, so it's negative where energy is released. What isn't in square brackets is a gas.", "series": [{"series": "On fluorides and fluorinated surfaces, a metal atom takes 1 NH₂ in exchange for the surface's halide", "what_changes": "the surface", "here": "fluorinated monoclinic HfO₂(-111), with 18.3 F per nm²"}, {"series": "On fluorinated monoclinic HfO₂(-111), with 18.3 F per nm², one Hf atom takes 1 of an anionic ligand in exchange for the surface's halide", "what_changes": "the ligand", "here": "NH₂"}, {"series": "On fluorinated monoclinic HfO₂(-111), with 18.3 F per nm², one Hf atom takes one NH₂ after another", "what_changes": "their number", "here": 1}], "method": {"slab": "The slab was cut from the bulk crystal, with 3 trilayers, of which the lowest is held. Some of the top layer's O were each exchanged for two F, at places that were sought with the learned potential PET-MAD and ranked in r²SCAN+rVV10. That layer is an oxyfluoride, with about a quarter of the F below the surface. Its back has the same ending, which is held too. For this record DFT relaxed all but the 48 held atoms of the slab's 132 (Hf₃₆O₄₈F₄₈), in a periodic cell of 11.87 by 12.09 Å at 114° (1.31 nm²) that is 30 Å high.", "dft": "Plane-wave PAW DFT in our DFT code, with a cutoff of 570 eV (around which the plane waves fade out), the Γ point alone, Gaussian smearing of 0.02 eV and a dipole correction. Each gas is one molecule in a box, at the same cutoff. Structures were converged on r²SCAN+rVV10's own forces, to 0.03 eV/Å unless a doubt says otherwise, by our optimiser, in which a learned potential only chooses the next point. Each energy is then a single point with a search for lower electronic states, magnetic ones included. The values in HSE06-D3(BJ), rev-vdW-DF2, RPBE and ωB97M-V are such single points on r²SCAN+rVV10's structures, and not those methods' own minima or saddles. RPBE has no dispersion term, so can put a state that dispersion binds, as it does a large adsorbed molecule, far too high.", "search": "Each changed surface was searched with the potential PET-MAD-S 1.6, learned from r²SCAN without spin, with D3(BJ) added, in 528 to 816 relaxations from random starts, short hot dynamics, ligands placed anew and hops of anions. Only forms in which every ligand is whole and bonded to the reacting atom, and no other metal atom has moved by over 1.6 Å, were counted. Those counts include a deeper search, from new starts and with more moves of anions, for the starting surface, the surface with 1 NH₂ on its Hf atom and 1 F fewer and the surface without its Hf atom and 4 F. The prepared surface stays the start unless DFT puts another form over 0.1 eV lower. A further search began from a form of the state before that DFT had relaxed. More starts were then made from these states' forms and their relatives' (with other ligands, or more or fewer, on this slab or a like one), and most were first relaxed and ranked with a second learned potential. Such a start led DFT to the given form of [the starting surface], [the surface with 1 NH₂ on its Hf atom and 1 F fewer] and [the surface without its Hf atom and 4 F]. This record's counts and times leave out that ranking, and the starts that weren't kept. Molecules' shapes and spins were searched with the learned potential OrbMol-v2. DFT relaxed the lowest one or few of each, and its own lowest is given. A lower form may exist."}, "known_errors": ["This sort missed our check against the temperatures at which chlorosilanes and TiCl₄ begin to etch fluoride powders, which tests only an order. Over 17 cases, the energy of an atom's whole removal from one flat face in r²SCAN+rVV10 put 28 of 38 like pairs (74%) in the measured order, where the mark was 75% and chance gives 50%. Those cases rest on seven slabs, and no other ligand or sort of surface was tested.", "A search with twice the effort and another seed led DFT to a form of one of the changed surfaces over 0.1 eV lower in 11 of 46 repeated cases (by up to 1.33 eV). Those repeats were made without any deeper search. On halides, slabs with 1.5 to 2.1 times the atoms changed 12 cases' energies by 0.076 eV on average (2.1% of their mean size), and by at most 0.22. VASP, on the same structures and where it found the same total moments, changed 26 cases' energies by 0.035 eV on average (1.3% of their mean size), and by at most 0.18. A finer k-mesh changed 24 cases' energies by 0.007 eV on average (0.2% of their mean size), and by at most 0.08.", "With two or more ligands on the atom, one search alone can miss a far lower form. ", "Molecules and crystals passed our check of the changes between like cases, against measured or tabulated enthalpies, which include the vibrations that these energies lack. r²SCAN+rVV10's mean errors, with their shares of the enthalpies' mean size, were 0.17 eV (5%) for 19 sublimations of halides, 0.10 eV (9%) for 13 gaseous dimers and adducts, 0.31 eV (33%) for 9 gas reactions that each exchange two to four F for Cl (half of it from InF₃ alone) and 0.33 eV (35%) for 4 reactions that form gaseous acetylacetonates. In the first two groups its values mostly lie above the enthalpies. On r²SCAN+rVV10's structures the four shares were 4, 8, 50 and 52% in HSE06-D3(BJ); 11, 10, 39 and 46% in rev-vdW-DF2; 43, 42, 41 and 53% in RPBE; 4, 5, 35 and 24% in ωB97M-V.", "Energies are electronic ones, extrapolated to no smearing, with no zero-point, thermal or entropy terms and no spin–orbit coupling. They hold for this slab and coverage, and the slab's size wasn't varied for this case.", "These are differences between minima. No barrier was calculated, nor any decomposition of the ligands, and each gas is the one written molecule, though some would condense or form larger ones."], "doubts": ["Some of these results are doubtful; see the notes after them."], "values": [{"quantity": "energy to take up the last ligand from its acid", "definition": "[the starting surface] + NH₃ → [the surface with 1 NH₂ on its Hf atom and 1 F fewer] + HF", "eV": {"r²SCAN+rVV10": 0.68, "HSE06-D3(BJ)": 0.76, "rev-vdW-DF2": 0.94, "ωB97M-V": 0.62}}, {"quantity": "energy for the atom to leave with its ligands", "definition": "[the surface with 1 NH₂ on its Hf atom and 1 F fewer] → [the surface without its Hf atom and 4 F] + HfF₃(NH₂)", "eV": {"r²SCAN+rVV10": 3.29, "HSE06-D3(BJ)": 2.94, "rev-vdW-DF2": 2.4, "ωB97M-V": 3.38}}, {"quantity": "energy for the atom to leave as its plain halide", "definition": "[the starting surface] → [the surface without its Hf atom and 4 F] + HfF₄", "eV": {"r²SCAN+rVV10": 2.78, "HSE06-D3(BJ)": 2.59, "rev-vdW-DF2": 2.19, "RPBE": 1.03, "ωB97M-V": 2.87}, "agreement": "The 4 methods with dispersion agree on the sign, and span 0.68 eV, or 24% of r²SCAN+rVV10's value. RPBE, without dispersion, has the same sign as r²SCAN+rVV10."}, {"quantity": "energy of the whole removal from this site", "definition": "[the starting surface] + NH₃ → [the surface without its Hf atom and 4 F] + HfF₃(NH₂) + HF", "eV": {"r²SCAN+rVV10": 3.97, "HSE06-D3(BJ)": 3.7, "rev-vdW-DF2": 3.34, "RPBE": 2.21, "ωB97M-V": 4.0}, "agreement": "The 4 methods with dispersion agree on the sign, and span 0.66 eV, or 17% of r²SCAN+rVV10's value. RPBE, without dispersion, has the same sign as r²SCAN+rVV10."}], "notes": ["With 1 NH₂, 1 of the surface's own O has changed site. That state's energy includes this, on which the methods can differ much.", "With 1 NH₂, the Hf atom has moved 6.5 Å from its place in the rebuilt surface."], "states": {"about": "All of these are r²SCAN+rVV10's, unless a key names another method. An atom's number is its place in the cell, and a bonded neighbour is any atom within about 1.3 times the sum of the covalent radii. A slab's gap and edges are those of the whole thin slab at its k-points, surface states and underside included, so they aren't the material's own. Where a molecule has no bound empty level, its LUMO is a state of its box. The dipole is the whole cell's, and is positive where its positive end is on top. Numbers differ from state to state. Positions are those of the reacting atom, its ligands and their bonded neighbours, or of the atoms around a vacancy, with the vacuum along +z.", "each": [{"state": "the starting surface", "formula": "Hf₃₆O₄₈F₄₈", "other_starts_relaxed_by_dft_lie_higher_by_eV": [0.22, 0.35, 0.62, 0.67, 0.68, 0.76, 0.77, 0.9, 1.19], "bonded_neighbours_Å": {"Hf112": "F127 1.88, F131 1.89, F95 1.89, F125 2.19, F130 2.20, F128 2.22"}, "bonds_that_tie_it_to_the_surface_Å": {"Hf112": [2.19, 2.2, 2.22]}, "bader_charges_e": {"Hf112": 2.85}, "gap_eV": {"r²SCAN+rVV10": 5.09, "HSE06-D3(BJ)": 6.27}, "band_edges_from_the_vacuum_eV": {"r²SCAN+rVV10": {"highest_filled": -9.91, "lowest_empty": -4.83}, "HSE06-D3(BJ)": {"highest_filled": -10.78, "lowest_empty": -4.51}}, "dipole_e_Å": -0.24, "positions_Å": "F95 0.26 -3.77 18.75; Hf112 -0.50 -2.18 18.07; F125 -1.22 -0.74 16.59; F127 -1.98 -1.86 19.19; F128 0.85 -2.43 16.33; F130 -1.84 -3.41 16.84; F131 0.70 -0.86 18.68"}, {"state": "the surface with 1 NH₂ on its Hf atom and 1 F fewer", "formula": "Hf₃₆NH₂O₄₈F₄₇", "other_starts_relaxed_by_dft_lie_higher_by_eV": [0.44, 0.51, 0.61, 0.7, 0.72, 1.22, 1.3, 1.41, 1.41], "bonded_neighbours_Å": {"Hf112": "F100 1.88, F127 1.98, F124 2.03, F131 2.04, N132 2.19, O109 2.33"}, "bonds_that_tie_it_to_the_surface_Å": {"Hf112": [1.98, 2.03, 2.04, 2.33]}, "ligands'_bonds_to_metal_atoms_Å": ["NH₂: N132–Hf107 2.25, N132–Hf112 2.19"], "rise_from_its_starting_place_Å": -0.8, "bader_charges_e": {"Hf112": 2.8, "N132": -1.37, "sum over the ligands": -0.55}, "gap_eV": {"r²SCAN+rVV10": 5.08, "HSE06-D3(BJ)": 6.26}, "band_edges_from_the_vacuum_eV": {"r²SCAN+rVV10": {"highest_filled": -9.13, "lowest_empty": -4.06}, "HSE06-D3(BJ)": {"highest_filled": -10.02, "lowest_empty": -3.76}}, "dipole_e_Å": 0.31, "positions_Å": "F100 -5.51 1.69 19.14; Hf107 -4.30 2.01 14.48; O109 -6.17 1.44 14.99; Hf112 -5.73 1.62 17.27; F124 -6.91 3.19 16.76; F127 -4.26 0.53 16.51; F131 -7.23 0.27 17.03; N132 -4.20 3.00 16.50; H133 -3.30 2.82 16.94; H134 -4.42 3.98 16.64"}, {"state": "NH₃", "formula": "NH₃", "bonded_neighbours_Å": {"H1": "N2 1.01"}, "bader_charges_e": {"H1": 0.35, "N2": -1.05}}, {"state": "HF", "formula": "HF", "bonded_neighbours_Å": {"H1": "F2 0.92"}, "bader_charges_e": {"H1": 0.72, "F2": -0.72}}, {"state": "the surface without its Hf atom and 4 F", "formula": "Hf₃₅O₄₈F₄₄", "other_starts_relaxed_by_dft_lie_higher_by_eV": [0.29, 0.32, 0.35, 0.35, 0.69, 0.93, 1.0, 1.0, 1.02, 1.18], "bonded_neighbours_Å": {"F124": "Hf105 1.89", "F126": "Hf111 1.89", "F121": "Hf103 1.89", "Hf105": "F124 1.89, F100 2.22, O93 2.11, O110 2.14, O88 2.18, O86 2.21, O80 2.23", "F123": "Hf106 1.90", "Hf112": "F127 1.87, F116 2.10, F99 2.22, F113 2.43, O85 2.05, O110 2.12, O88 2.14", "Hf106": "F123 1.90, F119 2.18, O89 2.10, O108 2.12, O85 2.14, O91 2.23, O79 2.27"}, "gap_eV": {"r²SCAN+rVV10": 5.04, "HSE06-D3(BJ)": 6.23}, "dipole_e_Å": -0.01, "positions_Å": "Hf105 -3.50 9.35 14.50; Hf106 2.61 13.06 14.53; Hf112 -0.61 10.79 15.18; F121 -6.46 10.78 16.63; F123 2.82 12.85 16.41; F124 -3.72 9.42 16.38; F126 -7.11 7.24 16.94"}, {"state": "HfF₃(NH₂)", "formula": "HfNH₂F₃", "bonded_neighbours_Å": {"Hf1": "F2 1.89, F3 1.89, F4 1.90, N5 2.00"}, "bader_charges_e": {"Hf1": 2.7, "F2": -0.71, "F3": -0.71, "F4": -0.71, "N5": -1.36}, "homo_lumo_gap_eV": {"r²SCAN+rVV10": 5.88, "HSE06-D3(BJ)": 6.71}, "positions_Å": "Hf1 8.72 8.21 8.03; F2 9.47 9.16 9.48; F3 9.70 6.65 7.55; F4 8.66 9.35 6.51; N5 6.87 7.65 8.54; H6 6.35 6.87 8.15; H7 6.29 8.10 9.23"}, {"state": "HfF₄", "formula": "HfF₄", "bonded_neighbours_Å": {"Hf1": "F5 1.89, F2 1.89, F4 1.89, F3 1.89"}, "bader_charges_e": {"Hf1": 2.78, "F5": -0.69}}]}, "notes_on_the_results": {"doubts": ["In the surface with 1 NH₂ on its Hf atom and 1 F fewer, 4 atoms that lay over 6 Å from the site have moved by over 0.9 Å, so its energy includes a wider rearrangement, and may depend on the cell."]}, "run_times": ["r²SCAN+rVV10 relaxation in our DFT code, with the learned potential PET-MAD choosing the steps, 36 runs (127 to 134 atoms): 49 to 285 s each on 16 vCPUs (AMD EPYC, AMD EPYC 9755, Intel Xeon).", "r²SCAN+rVV10 single point in our DFT code, with a search for lower electronic states, 36 runs (127 to 134 atoms): 107 to 522 s each on 16 vCPUs (AMD EPYC, AMD EPYC 9755, Intel Xeon, Intel Xeon 6975P-C).", "search for low forms with the learned potential PET-MAD and D3(BJ), 9 runs (127 to 134 atoms): 1,120 to 7,821 s each on 16 vCPUs (AMD EPYC, Intel Xeon).", "search for low forms with the learned potential PET-MAD and D3(BJ), 2 runs (132 atoms): 2,645 to 3,143 s each on 32 vCPUs (AMD EPYC).", "rev-vdW-DF2 single point in our DFT code, with a search for lower electronic states, 4 runs (127 to 134 atoms): 71 to 203 s each on 16 vCPUs (AMD EPYC, AMD EPYC 9755).", "RPBE single point in our DFT code, with a search for lower electronic states, 4 runs (127 to 134 atoms): 51 to 167 s each on 16 vCPUs (AMD EPYC, AMD EPYC 9755).", "HSE06-D3(BJ) single point in our DFT code, with a search for lower electronic states, 4 runs (127 to 134 atoms): 23 to 31 s each on one H100.", "ωB97M-V single point in our DFT code, with a search for lower electronic states, 4 runs (127 to 134 atoms): 56 to 66 s each on one H100.", "search for a molecule's low forms with the learned potential OrbMol-v2, 4 runs (2 to 7 atoms): 16 to 24 s each on 8 vCPUs (AMD EPYC, Intel Xeon).", "r²SCAN+rVV10 relaxation of a molecule in our DFT code, with the learned potential OrbMol-v2 choosing the steps, 4 runs (2 to 7 atoms): 12 to 57 s each on 16 vCPUs (AMD EPYC, Intel Xeon).", "r²SCAN+rVV10 single point of a molecule in our DFT code, with a search for lower electronic states, 4 runs (2 to 7 atoms): 32 to 81 s each on 8 vCPUs (AMD EPYC, Intel Xeon).", "rev-vdW-DF2 single point of a molecule in our DFT code, with a search for lower electronic states, 4 runs (2 to 7 atoms): 18 to 50 s each on 8 vCPUs (AMD EPYC, Intel Xeon).", "RPBE single point of a molecule in our DFT code, with a search for lower electronic states, 4 runs (2 to 7 atoms): 9 to 29 s each on 8 vCPUs (AMD EPYC, Intel Xeon).", "HSE06-D3(BJ) single point of a molecule in our DFT code, with a search for lower electronic states, 2 runs (2 to 4 atoms): 19 to 54 s each on 8 vCPUs (AMD EPYC, Intel Xeon).", "ωB97M-V single point of a molecule in our DFT code, with a search for lower electronic states, 2 runs (2 to 4 atoms): 66 to 191 s each on 8 vCPUs (AMD EPYC, Intel Xeon).", "HSE06-D3(BJ) single point of a molecule in our DFT code, with a search for lower electronic states (7 atoms): 11 s on one H100.", "ωB97M-V single point of a molecule in our DFT code, with a search for lower electronic states, 2 runs (5 to 7 atoms): 17 to 24 s each on one H100.", "HSE06-D3(BJ) single point of a molecule in our DFT code, with a search for lower electronic states (5 atoms): 11 s on one H200."]}